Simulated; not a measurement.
{"formula": "MnSnO3", "space_group": "R-3", "property": "refractive index and optical absorption", "method": {"name": "r²SCAN+U by independent particles, moved to HSE06's gap, without excitons, local fields, phonons or spin–orbit coupling", "program": "dft", "known_error": "We have no test on magnets, and in our tests on 54 other crystals with direct gaps over 1.2 eV, it missed the refractive index measured below the gap by 3% on average."}, "notes": ["In a magnet one shift for all transitions is crude, and those within an ion's own shell, which colour many such crystals, are missing.", "The onsets share the error of HSE06's gap. In our tests on eight chalcogenides of divalent manganese, HSE06 missed the measured gap by 0.3 eV on average, and was about 1 eV too narrow in the one oxide.", "The remaining notes are on the crystal's structure and ground state.", "In our tests on oxides of divalent Mn or Ni, the gap in r²SCAN with a U was mostly too narrow, by up to 1.8 eV.", "r²SCAN+U can choose the wrong magnetic order, or give one to a crystal that really has none."], "values": {"refractive_index_at_long_wavelengths": 1.97, "electronic_permittivity": 3.89, "refractive_index_at_589_nm": 2.02, "refractive_index_at_589_nm_by_polarisation": {"across c": 2.04, "along c": 1.99}, "birefringence_at_long_wavelengths": 0.045, "birefringence_at_589_nm": 0.051, "abbe_number": null, "onset_of_direct_absorption_at_1_per_μm_eV": 3.09, "onset_above_band_gap_eV": 0.64, "onset_of_direct_absorption_at_10_per_μm_eV": 4.57, "direct_absorption_at_589_nm_per_μm": 0, "efficiency_of_an_ideal_solar_cell_0.5_μm_thick_by_direct_absorption_percent": 5.7}, "structure": {"cell": {"a": 5.377, "c": 14.504}, "sites": [["Mn", "6c", 0, 0, 0.137], ["Sn", "6c", 0, 0, 0.3486], ["O", "18f", 0.0174, 0.3088, 0.254]], "relaxed_in": "r²SCAN+U (U = 1.7 eV on Mn)", "starting_structure": "a measured one from the Crystallography Open Database"}, "ground_state": {"method": "r²SCAN+U", "program": "dft", "energy_above_hull_meV_per_atom": 1, "magnetic_order": "antiferromagnetic"}, "notes_on_the_results": {"notes": ["Every transition is moved up by 0.90 eV, which makes the least direct gap 2.52 eV, as in HSE06. The band gap in HSE06 is 2.45 eV, and without phonons nothing is absorbed between the two.", "The transition across r²SCAN+U's least direct gap, at Γ, is weak: its Kane energy 2|p|²/m is 0.23 eV, as a mean over polarisations (0.35 across c and 0.00 along c). That is summed over the 2 transitions within about 0.03 eV of the lowest. The first transition at that point whose mean Kane energy is 1 eV or more lies 1.35 eV higher.", "Direct absorption that is under 1 per μm, but can still matter in a thick piece, begins at the least direct gap of 2.52 eV.", "Some polarisation reaches 1 per μm at 2.92 eV, and at 3.41 eV all of them do, a spread of 0.49 eV. By axis, it is first reached at 2.92 eV across c and 3.41 eV along c.", "Up to 10 eV, the mean ε₂, smoothed, has peaks of 2.3 at 6.4 eV and 4.2 at 8.4 eV.", "The mean index rises by 0.0543 from 656 to 486 nm, for an Abbe number of 18.9, which doesn't count, since the crystal absorbs at or near those wavelengths.", "Sunlight (AM1.5G) offers 6.9 mA/cm² above the band gap of 2.45 eV, of which a film 500 nm thick on a mirror, with no reflection at its front, absorbs 2.9. With only the radiative loss of a perfect absorber with that gap, a film's efficiency would be 5.7%."]}, "run_times": {"this_property": ["HSE06 single point with band energies (10 atoms, 4×4×4 k-mesh, bands at 1 k-point, spin-polarised): 39 s on 16 vCPUs (AMD EPYC).", "r²SCAN+U single point with independent-particle optics, 2 runs (10 atoms, 7×7×7 k-mesh, spin-polarised): 36 s (1 k-point for the optics, 25 empty bands) and 14 min (38 empty bands) on 4 vCPUs (AMD EPYC).", "Together these used 69 vCPU-minutes."]}}